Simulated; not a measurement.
{"material": "amorphous LuPrO₃ on monolayer WS₂", "family": "amorphous insulators on monolayer channels", "design": {"channel": "WS2", "host": "Lu", "guest": "Pr", "share": 0.5, "nitrogen": 0}, "what": "one periodic stack of partly crystallised LuPrO₃ and monolayer WS₂, with two interfaces", "formula": "Lu21Pr21W12H8O67S24", "method": "A stack is periodic, with one perfect trigonal prismatic sheet of 12 formula units between the two faces of a film of the insulator. The film was melted and quenched alone by the learned potential PET-MAD, with every mass set to 25 u, and four hydrogens on each face, which extra anions balance (two H₂O in an oxide). Restraints kept it within 21 Å, the anions apart, and each hydrogen on an anion near its face. That potential, with D3's dispersion, laid the sheet on the film and set the stack's height. Then r²SCAN+rVV10 relaxed its atoms for up to about eight steps at Γ, and r²SCAN at one other k-point lined up the sheet and the film's middle by the potentials at their atoms. The insulator's edges are medians over 6 cells of the glass alone, which PET-MAD quenched and r²SCAN relaxed. They are from PBE0 with 1/ε∞ of exact exchange, in one snapshot of PET-MAD's zero-point and 300 K vibrations. The sheet is cut from the 2H crystal, as r²SCAN+rVV10 relaxes that. Its edges are the free sheet's in HSE06, each moved as spin–orbit coupling moves r²SCAN's. The code is our DFT code, but for the crystal, the spin–orbit shifts and the glass's ε∞, which are VASP's.", "check_against_measurements": {"summary": "This method failed its check, against 20 barriers for holes by photoemission on MoS₂ and WS₂ of one or more layers. A change of insulator was 1.31 eV off (root mean square), where 0.5 was allowed and predicting no change gives 1.28. The values were 1.0 eV off, and the worst, one each of TiO₂ and ZnO, 2.5 eV. Three changes of channel on silica were 0.95 eV off, against 0.57. Six conduction edges by internal photoemission were from 0.4 eV too low to 1.4 eV too high. These figures are from before hydrogen was tethered to the anions in the melt. The channel's gap, which the barrier for electrons subtracts, is unchecked, as are the density, the permittivity and the bonds.", "properties": {}}, "known_limit": "Where our DFT code holds a lanthanide's 4f shell in the core, it uses pslibrary's PAW files with an added f projector. That projector was set by agreement with VASP, so a repeat in VASP isn't wholly independent.", "caveats": ["The barriers rest on the dipoles of the film's faces, which the potential and the assumed amount of hydrogen set, and the standard errors leave that out. The potential feels no long-range field, and nothing keeps a film unpolarised. So a stack's barriers are for the film's middle, between faces whose own can differ by 2 eV. An insulator that is grown on a sheet may meet it quite differently, and its screening of the sheet's gap isn't included.", "A stack has a gap if r²SCAN gives it over 0.3 eV at its one k-point. The others are averaged in, and the mean is unsound if they are the majority.", "The learned potential treated Pr as La. DFT has Pr with its 4f shell in the core, so the edges leave out any 4f levels.", "By our own rule, a cell is partly crystallised if its cations' strongest Bragg peak is over half a perfect crystal's. Glassy ones have 0.15 to 0.4 of it, and some lie between.", "The hybrid's gaps of these glasses can miss those of real films by about 2 eV either way. Silica's is 9.9 eV against a measured 8.9 (Afanas'ev and Stesmans, 2000).", "The quick quench leaves defects in some films, such as molecules of water, or silicon with under four anions."], "this_stack": {"electron_barrier_ev": 3.333, "hole_barrier_ev": -0.122, "r2scan_gap_at_one_k_point_ev": 0.929}, "mean_of_all_stacks": {"electron_barrier_ev": 3.296, "hole_barrier_ev": -0.086, "percent_with_a_gap": 100.0}, "partly_crystallised": true, "strongest_bragg_peak_of_the_cations": 0.508, "closest_pair_across_without_hydrogen": {"atoms": "S–O", "angstrom": 2.98}, "hydrogens_on_no_anion": 0, "oxygens_with_two_or_more_hydrogens": 0, "quench_ps": 15.0, "structure_from_learned_potential": {"lattice_angstrom": [[10.97, 0.0, 0.0], [-5.485, 9.5, 0.0], [0.0, 0.0, 23.865]], "sites_fractional": [["W", 0.1535, 0.6617, 0.0544], ["S", 0.8201, 0.3302, 0.9893], ["S", 0.8188, 0.3287, 0.1208], ["W", 0.3204, 0.9952, 0.0551], ["S", 0.9862, 0.6622, 0.9897], ["S", 0.9862, 0.6621, 0.1196], ["W", 0.1524, 0.161, 0.0556], ["S", 0.8201, 0.8283, 0.9887], ["S", 0.8177, 0.8276, 0.1189], ["W", 0.3185, 0.4932, 0.0536], ["S", 0.987, 0.1649, 0.9909], ["S", 0.985, 0.1615, 0.1207], ["W", 0.486, 0.8278, 0.0531], ["S", 0.1512, 0.4939, 0.9887], ["S", 0.1547, 0.4963, 0.1199], ["W", 0.4851, 0.3269, 0.0541], ["S", 0.1538, 0.9949, 0.9901], ["S", 0.1524, 0.994, 0.1208], ["W", 0.6521, 0.6607, 0.0532], ["S", 0.3176, 0.3253, 0.9889], ["S", 0.3194, 0.3285, 0.1202], ["W", 0.8197, 0.9955, 0.0542], ["S", 0.4854, 0.6603, 0.9877], ["S", 0.4845, 0.6596, 0.1178], ["W", 0.6528, 0.1635, 0.0541], ["S", 0.3189, 0.8285, 0.9888], ["S", 0.3214, 0.8281, 0.1199], ["W", 0.8194, 0.4947, 0.0547], ["S", 0.4856, 0.1608, 0.9886], ["S", 0.4864, 0.1622, 0.1203], ["W", 0.9863, 0.8286, 0.0547], ["S", 0.6529, 0.4942, 0.9885], ["S", 0.6515, 0.4941, 0.1186], ["W", 0.9855, 0.3296, 0.0555], ["S", 0.6542, 0.9962, 0.9881], ["S", 0.6526, 0.996, 0.118], ["O", 0.9869, 0.8394, 0.5936], ["Lu", 0.0587, 0.4703, 0.4357], ["Lu", 0.9826, 0.8252, 0.6852], ["Pr", 0.8641, 0.0661, 0.458], ["O", 0.5685, 0.8067, 0.7247], ["Pr", 0.8989, 0.4933, 0.2925], ["O", 0.4575, 0.0536, 0.4698], ["O", 0.3323, 0.4618, 0.8595], ["Pr", 0.4163, 0.6913, 0.7951], ["O", 0.304, 0.8321, 0.7783], ["O", 0.5805, 0.8142, 0.2259], ["O", 0.2586, 0.917, 0.3626], ["O", 0.9969, 0.5488, 0.8647], ["Lu", 0.47, 0.356, 0.5574], ["Pr", 0.1058, 0.189, 0.6845], ["O", 0.2704, 0.2319, 0.6127], ["Lu", 0.1059, 0.0308, 0.8116], ["O", 0.534, 0.2733, 0.7489], ["O", 0.5583, 0.4097, 0.6419], ["O", 0.3615, 0.3647, 0.3624], ["O", 0.641, 0.077, 0.8115], ["O", 0.966, 0.7192, 0.3449], ["Lu", 0.4249, 0.1826, 0.6674], ["O", 0.3275, 0.0404, 0.2544], ["Pr", 0.8499, 0.625, 0.5449], ["Lu", 0.7896, 0.0265, 0.856], ["Pr", 0.7384, 0.6624, 0.7959], ["Pr", 0.2818, 0.1423, 0.4115], ["Lu", 0.7462, 0.4427, 0.6853], ["O", 0.9042, 0.0386, 0.7876], ["O", 0.2128, 0.6887, 0.461], ["O", 0.9041, 0.976, 0.6712], ["O", 0.4747, 0.1681, 0.5812], ["Pr", 0.4182, 0.2856, 0.278], ["O", 0.9897, 0.2864, 0.7333], ["Pr", 0.4387, 0.849, 0.4271], ["Lu", 0.1128, 0.9126, 0.292], ["Pr", 0.7137, 0.9402, 0.3114], ["O", 0.494, 0.1992, 0.3544], ["O", 0.3097, 0.8742, 0.5898], ["Lu", 0.0986, 0.7715, 0.4193], ["Pr", 0.2827, 0.6368, 0.2502], ["Pr", 0.0836, 0.3362, 0.8214], ["O", 0.7463, 0.1946, 0.5072], ["O", 0.3253, 0.1128, 0.834], ["O", 0.0621, 0.4256, 0.5215], ["O", 0.9208, 0.5898, 0.4565], ["O", 0.7192, 0.0379, 0.603], ["Lu", 0.8326, 0.9237, 0.5868], ["O", 0.634, 0.4605, 0.8483], ["Lu", 0.5679, 0.671, 0.513], ["Pr", 0.1025, 0.2993, 0.3321], ["O", 0.9877, 0.1099, 0.5446], ["Lu", 0.4512, 0.0112, 0.3109], ["O", 0.627, 0.5028, 0.5009], ["O", 0.6729, 0.7067, 0.5924], ["O", 0.9972, 0.0336, 0.8848], ["O", 0.0687, 0.4403, 0.2622], ["Pr", 0.2062, 0.0099, 0.5548], ["Pr", 0.7565, 0.3419, 0.8394], ["O", 0.8966, 0.4966, 0.6098], ["Lu", 0.433, 0.5785, 0.3535], ["O", 0.3785, 0.5085, 0.5554], ["O", 0.2976, 0.2324, 0.5005], ["O", 0.2098, 0.2388, 0.7739], ["O", 0.8625, 0.4923, 0.7653], ["Pr", 0.7338, 0.0567, 0.7087], ["O", 0.6388, 0.7881, 0.858], ["O", 0.2114, 0.0029, 0.6885], ["O", 0.4883, 0.8159, 0.5218], ["Lu", 0.8708, 0.2848, 0.5848], ["O", 0.1036, 0.7219, 0.246], ["O", 0.8834, 0.2411, 0.8738], ["Pr", 0.6605, 0.6432, 0.2326], ["Lu", 0.5413, 0.0262, 0.5534], ["O", 0.7898, 0.8314, 0.4943], ["Lu", 0.2978, 0.8357, 0.6804], ["Lu", 0.1694, 0.3093, 0.5438], ["O", 0.6584, 0.0446, 0.3896], ["O", 0.487, 0.0317, 0.6956], ["O", 0.1107, 0.9352, 0.4645], ["O", 0.0675, 0.2694, 0.4279], ["O", 0.9035, 0.8743, 0.2503], ["O", 0.866, 0.9472, 0.3788], ["O", 0.6703, 0.4523, 0.2627], ["Lu", 0.426, 0.342, 0.8091], ["Pr", 0.7819, 0.7189, 0.4047], ["Pr", 0.5232, 0.612, 0.6658], ["O", 0.1736, 0.5452, 0.7707], ["Lu", 0.448, 0.0529, 0.7841], ["Lu", 0.0615, 0.4798, 0.6875], ["O", 0.781, 0.2721, 0.6678], ["O", 0.445, 0.805, 0.3228], ["O", 0.0771, 0.3463, 0.6233], ["Pr", 0.6659, 0.2488, 0.4256], ["O", 0.2876, 0.6364, 0.6574], ["O", 0.8901, 0.3711, 0.3727], ["O", 0.1652, 0.1226, 0.3173], ["O", 0.7684, 0.6537, 0.7009], ["O", 0.0756, 0.6907, 0.6963], ["O", 0.5396, 0.6901, 0.4257], ["O", 0.4958, 0.5372, 0.7614], ["O", 0.2189, 0.5342, 0.3628], ["O", 0.655, 0.6979, 0.3233], ["Pr", 0.2543, 0.6467, 0.5599], ["O", 0.995, 0.8181, 0.7832], ["O", 0.4052, 0.5141, 0.2615], ["Lu", 0.0767, 0.6746, 0.7878], ["O", 0.6625, 0.1177, 0.2685], ["H", 0.664, 0.1337, 0.2288], ["H", 0.599, 0.8761, 0.1944], ["H", 0.9256, 0.9257, 0.2155], ["H", 0.0904, 0.7285, 0.2062], ["H", 0.3474, 0.4673, 0.8994], ["H", 0.0345, 0.0376, 0.9214], ["H", 0.0248, 0.5692, 0.9032], ["H", 0.6127, 0.7412, 0.8939]]}, "structure_after_r2scan": {"lattice_angstrom": [[10.97, 0.0, 0.0], [-5.485, 9.5, 0.0], [0.0, 0.0, 23.865]], "sites_fractional": [["W", 0.1523, 0.6728, 0.0522], ["S", 0.8194, 0.3402, 0.986], ["S", 0.817, 0.3396, 0.1185], ["W", 0.3194, 0.006, 0.0531], ["S", 0.9851, 0.6729, 0.9864], ["S", 0.9842, 0.6721, 0.1174], ["W", 0.15, 0.1713, 0.0535], ["S", 0.8194, 0.8404, 0.9861], ["S", 0.8177, 0.839, 0.1167], ["W", 0.3177, 0.5047, 0.0521], ["S", 0.9849, 0.1749, 0.9877], ["S", 0.9832, 0.1719, 0.1194], ["W", 0.4847, 0.8394, 0.0518], ["S", 0.1505, 0.5046, 0.9867], ["S", 0.1528, 0.5068, 0.1185], ["W", 0.4841, 0.338, 0.0519], ["S", 0.1533, 0.0058, 0.9878], ["S", 0.1512, 0.0045, 0.1191], ["W", 0.6509, 0.6723, 0.0513], ["S", 0.3159, 0.3359, 0.9869], ["S", 0.3182, 0.3387, 0.1185], ["W", 0.8182, 0.0069, 0.0522], ["S", 0.4839, 0.6722, 0.986], ["S", 0.4836, 0.6715, 0.1173], ["W", 0.6517, 0.1742, 0.0516], ["S", 0.318, 0.8396, 0.9863], ["S", 0.319, 0.8386, 0.1186], ["W", 0.8178, 0.5054, 0.0518], ["S", 0.484, 0.1719, 0.9859], ["S", 0.4859, 0.1732, 0.1184], ["W", 0.9852, 0.8394, 0.0522], ["S", 0.6508, 0.5049, 0.9856], ["S", 0.6508, 0.5051, 0.1168], ["W", 0.984, 0.3393, 0.0532], ["S", 0.6521, 0.0068, 0.9857], ["S", 0.6512, 0.0079, 0.1171], ["O", 0.9897, 0.8474, 0.5941], ["Lu", 0.0642, 0.452, 0.4351], ["Lu", 0.9953, 0.8325, 0.6855], ["Pr", 0.8451, 0.0698, 0.4586], ["O", 0.5326, 0.8087, 0.7155], ["Pr", 0.8842, 0.4763, 0.301], ["O", 0.4287, 0.0421, 0.472], ["O", 0.3595, 0.4825, 0.8625], ["Pr", 0.4358, 0.7005, 0.7992], ["O", 0.3231, 0.8408, 0.7871], ["O", 0.6486, 0.8383, 0.2189], ["O", 0.2576, 0.8998, 0.3635], ["O", 0.0152, 0.5382, 0.8591], ["Lu", 0.4572, 0.3472, 0.5574], ["Pr", 0.0923, 0.191, 0.6917], ["O", 0.2456, 0.2101, 0.6134], ["Lu", 0.1338, 0.0435, 0.8023], ["O", 0.5529, 0.2858, 0.7477], ["O", 0.541, 0.4045, 0.6428], ["O", 0.3439, 0.3441, 0.3622], ["O", 0.6585, 0.0771, 0.8056], ["O", 0.9622, 0.7075, 0.3452], ["Lu", 0.4058, 0.1793, 0.6707], ["O", 0.3296, 0.0258, 0.2525], ["Pr", 0.8336, 0.6257, 0.5517], ["Lu", 0.8171, 0.0363, 0.8484], ["Pr", 0.7614, 0.662, 0.7936], ["Pr", 0.2777, 0.1248, 0.4138], ["Lu", 0.7353, 0.4373, 0.6829], ["O", 0.9286, 0.0449, 0.7802], ["O", 0.1994, 0.6715, 0.4599], ["O", 0.8974, 0.9773, 0.671], ["O", 0.4589, 0.1584, 0.5845], ["Pr", 0.4102, 0.2719, 0.2803], ["O", 0.9765, 0.299, 0.7452], ["Pr", 0.4249, 0.8392, 0.4283], ["Lu", 0.115, 0.8921, 0.2908], ["Pr", 0.6938, 0.9232, 0.3161], ["O", 0.4875, 0.191, 0.3548], ["O", 0.3081, 0.8652, 0.5955], ["Lu", 0.0877, 0.7578, 0.4213], ["Pr", 0.2502, 0.5943, 0.2645], ["Pr", 0.1086, 0.3554, 0.8256], ["O", 0.7254, 0.1816, 0.509], ["O", 0.3468, 0.1309, 0.8346], ["O", 0.0514, 0.4177, 0.5222], ["O", 0.8954, 0.6202, 0.4608], ["O", 0.6987, 0.0254, 0.6058], ["Lu", 0.8266, 0.9254, 0.5876], ["O", 0.6617, 0.4573, 0.8471], ["Lu", 0.5567, 0.6654, 0.5128], ["Pr", 0.0871, 0.2549, 0.3364], ["O", 0.9524, 0.1214, 0.5459], ["Lu", 0.4497, 0.0023, 0.3126], ["O", 0.6126, 0.4935, 0.5024], ["O", 0.6682, 0.7044, 0.5911], ["O", 0.0327, 0.0707, 0.8791], ["O", 0.0362, 0.3926, 0.2703], ["Pr", 0.2095, 0.0004, 0.5519], ["Pr", 0.7826, 0.3403, 0.8209], ["O", 0.8927, 0.4961, 0.6102], ["Lu", 0.4354, 0.5629, 0.3558], ["O", 0.3664, 0.4996, 0.5545], ["O", 0.2843, 0.2197, 0.5016], ["O", 0.2322, 0.268, 0.7749], ["O", 0.8869, 0.5109, 0.7545], ["Pr", 0.7284, 0.0537, 0.7056], ["O", 0.6687, 0.798, 0.855], ["O", 0.1936, 0.0333, 0.7105], ["O", 0.4709, 0.8054, 0.5212], ["Lu", 0.8642, 0.2769, 0.5846], ["O", 0.0945, 0.6881, 0.2472], ["O", 0.8934, 0.2428, 0.8763], ["Pr", 0.663, 0.6317, 0.2375], ["Lu", 0.5268, 0.0149, 0.5568], ["O", 0.78, 0.8428, 0.4941], ["Lu", 0.3339, 0.8158, 0.6836], ["Lu", 0.1562, 0.2949, 0.5476], ["O", 0.6383, 0.0372, 0.3911], ["O", 0.4771, 0.0368, 0.6968], ["O", 0.1003, 0.9285, 0.4617], ["O", 0.0662, 0.258, 0.4309], ["O", 0.9201, 0.8249, 0.2381], ["O", 0.8804, 0.9781, 0.3736], ["O", 0.6687, 0.4325, 0.2617], ["Lu", 0.4483, 0.3561, 0.8091], ["Pr", 0.7957, 0.7408, 0.4094], ["Pr", 0.5142, 0.6069, 0.6653], ["O", 0.2002, 0.5585, 0.77], ["Lu", 0.461, 0.0594, 0.7852], ["Lu", 0.05, 0.4788, 0.6906], ["O", 0.7802, 0.271, 0.6689], ["O", 0.4395, 0.7888, 0.3208], ["O", 0.0637, 0.3401, 0.6276], ["Pr", 0.6487, 0.2434, 0.4308], ["O", 0.2892, 0.6121, 0.654], ["O", 0.875, 0.3718, 0.3863], ["O", 0.1639, 0.1009, 0.3132], ["O", 0.7794, 0.6589, 0.6975], ["O", 0.1103, 0.7152, 0.6974], ["O", 0.5404, 0.6946, 0.4242], ["O", 0.5197, 0.5563, 0.7625], ["O", 0.2169, 0.5178, 0.3589], ["O", 0.6583, 0.687, 0.3263], ["Pr", 0.2418, 0.6338, 0.5607], ["O", 0.0065, 0.8184, 0.7883], ["O", 0.4112, 0.5038, 0.2603], ["Lu", 0.1012, 0.6885, 0.7883], ["O", 0.6588, 0.0986, 0.2689], ["H", 0.6682, 0.1346, 0.2316], ["H", 0.6047, 0.8892, 0.205], ["H", 0.9215, 0.8963, 0.2141], ["H", 0.0594, 0.6888, 0.2102], ["H", 0.382, 0.4971, 0.9017], ["H", 0.0805, 0.0836, 0.9141], ["H", 0.0137, 0.5356, 0.8993], ["H", 0.6474, 0.7475, 0.8901]]}, "definitions": "The barrier for holes is the channel's valence edge less the insulator's, and that for electrons is the insulator's conduction edge less the channel's. By our own rule, the glass's valence edge passes over one filled level for every 20 anions, which in oxides usually puts it 0.2 to 0.7 eV under the highest, and with nitrogen can put it further. Its conduction edge passes over up to as many empty levels that are spread over fewer than ten atoms.", "run_times": ["r²SCAN and HSE06 on the channel in our DFT code, 2 runs (3 to 12 atoms): 22 to 28 s each on 16 vCPUs (AMD EPYC, Intel Xeon).", "melt, quench and vibrations of the glass with PET-MAD, 6 runs (95 atoms): 1,451 to 1,990 s each on 4 vCPUs (AMD EPYC).", "r²SCAN relaxation of the glass in our DFT code, 6 runs (95 atoms): 149 to 1,392 s each on 16 vCPUs (AMD EPYC, Intel Xeon).", "levels of the glass in our DFT code, once with HSE06 and twice with dielectric-dependent PBE0, 6 runs (95 atoms): 384 to 648 s each on 16 vCPUs (AMD EPYC).", "melt and quench of the film with PET-MAD, 16 runs (117 atoms): 1,520 to 2,003 s each on 4 vCPUs (AMD EPYC).", "relaxation of the sheet on the film with PET-MAD and D3, 16 runs (153 atoms): 268 to 1,030 s each on 4 vCPUs (AMD EPYC, Intel Xeon).", "r²SCAN+rVV10 relaxation of the stack in our DFT code, 15 runs (153 atoms): 112 to 202 s each on 16 vCPUs (AMD EPYC).", "r²SCAN+rVV10 relaxation of the stack in our DFT code, with no result as it stopped with an error, 2 runs: 18 s each on 16 vCPUs (AMD EPYC)."]}